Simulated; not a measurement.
{"formula": "Ba2SrWO6", "space_group": "Fm-3m", "property": "band gap under pressure", "method": {"name": "r²SCAN, from cells of slightly less and more volume with the shape and atoms relaxed, at 0 K", "program": "dft", "known_error": "In our tests of r²SCAN on nine mostly stiff crystals without moments, the gap's dE/d ln V was on average 1.0 eV from the measured one and its dE/dP 7 meV per GPa, though a soft crystal's error per GPa can be many times that."}, "notes": ["The slopes leave out spin–orbit coupling, which can change them.", "The remaining notes are on the crystal's structure and ground state.", "In a wide-gap oxide of Ti, V, Nb, Ta, Mo or W, the gap in r²SCAN is typically 0 to 15% below the measured edge of absorption, by our tests."], "structure": {"cell": {"a": 8.611}, "sites": [["Ba", "8c", 0.25, 0.25, 0.25], ["Sr", "4a", 0, 0, 0], ["W", "4b", 0.5, 0.5, 0.5], ["O", "24e", 0.2769, 0, 0]], "relaxed_in": "r²SCAN", "starting_structure": "a calculated one from the Materials Project"}, "values": {"gap_slope_with_pressure_meV_per_GPa": 16.1, "gap_slope_with_log_volume_eV": -1.87, "least_direct_gap_slope_with_log_volume_eV": -1.92, "hydrostatic_bulk_modulus_GPa": 116}, "ground_state": {"method": "r²SCAN", "program": "dft", "energy_above_hull_meV_per_atom": 23, "band_gap_eV": 3.26, "band_gap_with_spin_orbit_eV": 3.24, "magnetic_order": "none"}, "notes_on_the_results": {"notes": ["With 2% less and more volume (steps of 0.02 in ln V), and the shape and atoms relaxed, the pressure changes by +2.44 and −2.21 GPa, which is a bulk modulus of 116 GPa.", "The r²SCAN gap changes by +38 meV when squeezed and by −37 meV when stretched, so dE/d ln V is −1.87 eV and dE/dP is 16.1 meV per GPa.", "The least direct gap changes by +39 meV when squeezed and by −38 meV when stretched, so its dE/d ln V is −1.92 eV and its dE/dP is 16.5 meV per GPa.", "The remaining notes are on the crystal's structure and ground state.", "The crystal lies 23 meV per atom above another structure of this formula, one from the Materials Project in space group C2/m."]}, "run_times": {"this_property": ["r²SCAN relaxation in a fixed cell, 3 runs (10 atoms, 6×6×6 k-mesh): from 7 s (1 step) to 12 s (3 steps) on 4 vCPUs (Intel Xeon), summing to 30 s.", "r²SCAN single point with band energies, 3 runs (10 atoms, 4×4×4 k-mesh, bands at 22 k-points): 9 to 10 s each on 4 vCPUs (Intel Xeon), summing to 28 s.", "Together these used 3.9 vCPU-minutes."]}}